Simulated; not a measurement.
{"formula": "WMo3Te2Se4S2", "space_group": "P3m1", "property": "Bader charges", "method": {"name": "r²SCAN+rVV10, with Bader's analysis of the density", "program": "our DFT code", "known_error": "In our tests on over 100 crystals, our DFT code's and VASP's mean charges of an element differed by 0.01 e in the median, and by about 0.3 e at most, in perchlorates, where our DFT code's match a calculation with all the electrons."}, "notes": ["Sites are numbered by element in the order of the structure's list, and are given only where an element's atoms differ by 0.05 e or more.", "A Bader charge is not an oxidation state: in a salt it's usually smaller, and in an alloy it also counts how the atoms share the space.", "Our own script averages the atoms' charges, and gives any maximum of the density on a bond between two like atoms of a non-metal or metalloid to those atoms.", "Electrons between the atoms, as in an electride, count as an atom's unless the density has a maximum there.", "The values leave out spin–orbit coupling."], "caution": "The crystal's structure or ground state is in some doubt; see the notes after the results.", "values": {"mean_charges_e": {"W": 0.65, "Mo": 1.16, "Te": -0.3, "Se": -0.54, "S": -0.7}, "charges_of_unlike_sites_e": {"Mo1": 1.07, "Mo2": 1.36, "Mo3": 1.07}, "mean_basin_volumes_Å3": {"W": 15.8, "Mo": 13.7, "Te": 27.2, "Se": 24.3, "S": 22.4}}, "structure": {"cell": {"a": 3.326, "c": 26.427}, "sites": [["W", "1a", 0, 0, 0], ["Mo", "1a", 0, 0, 0.4913], ["Mo", "1b", "1/3", "2/3", 0.2526], ["Mo", "1b", "1/3", "2/3", 0.7383], ["Te", "1b", "1/3", "2/3", 0.0715], ["Te", "1b", "1/3", "2/3", 0.9285], ["Se", "1a", 0, 0, 0.6758], ["Se", "1a", 0, 0, 0.8007], ["Se", "1b", "1/3", "2/3", 0.4288], ["Se", "1b", "1/3", "2/3", 0.5537], ["S", "1a", 0, 0, 0.1955], ["S", "1a", 0, 0, 0.3097]], "relaxed_in": "r²SCAN+rVV10", "starting_structure": "a calculated one from the Alexandria database"}, "ground_state": {"method": "r²SCAN+rVV10", "program": "our DFT code", "energy_above_hull_meV_per_atom": 79, "magnetic_order": "none"}, "notes_on_the_results": {"notes": ["The remaining notes are on the crystal's structure and ground state.", "Another structure of this formula, one from the Materials Project in space group P3m1 too but with its atoms arranged differently, lies 20 meV per atom below the crystal.", "The ground state's bands, in r²SCAN+rVV10, touch or overlap only slightly, and that functional can close a real gap."]}, "run_times": {"this_property": ["Our DFT code, r²SCAN+rVV10 single point with Bader charges (12 atoms, 441 k-points): 36 s on 16 vCPUs (AMD EPYC)."]}}